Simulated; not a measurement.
{"formula": "Ag2AsSe2S", "space_group": "Cmc2_1", "property": "band gap", "method": {"name": "HSE06, without phonons or spin–orbit coupling", "program": "dft", "known_error": "In our tests HSE06 closed several narrow gaps, of up to 0.3 eV, and an optical one of 0.75 eV. A zero can also be false where the real crystal has a lower symmetry."}, "notes": ["The calculation keeps the crystal's symmetry, so it could miss a gap that needs orbitals or charges to order, or atoms to pair.", "The remaining notes are on the crystal's structure and ground state.", "r²SCAN+rVV10 puts Cu's and Ag's filled d levels too high, so such a compound's gap is typically 0.6 to 1.1 eV too narrow, and can close."], "values": {"band_gap_eV": 0.0}, "structure": {"cell": {"a": 11.401, "b": 6.723, "c": 7.615}, "sites": [["Ag", "8b", 0.1406, 0.1612, 0], ["As", "4a", 0, 0.3666, 0.4345], ["Se", "8b", 0.166, 0.1835, 0.3338], ["S", "4a", 0, 0.3485, 0.795]], "relaxed_in": "r²SCAN+rVV10", "starting_structure": "a calculated one from the Alexandria database"}, "ground_state": {"method": "r²SCAN+rVV10", "program": "dft", "energy_above_hull_meV_per_atom": 94, "band_gap_eV": 0.0, "magnetic_order": "none"}, "notes_on_the_results": {"notes": ["The valence and conduction bands overlap, by at least 0.15 eV."]}, "run_times": {"this_property": ["HSE06 single point with band energies (12 atoms, 48 k-points, bands at 11 k-points): 36 s on 16 vCPUs (AMD EPYC).", "HSE06 single point (12 atoms, 48 k-points): 25 s on 16 vCPUs (AMD EPYC).", "Together these used 16 vCPU-minutes."]}}